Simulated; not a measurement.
{"formula": "NiPdCu6", "space_group": "P4/mmm", "property": "relaxed structure and formation energy", "method": {"name": "r²SCAN", "program": "dft", "known_error": "On alloys and other crystals with few anions or none in our tests, it missed measured formation enthalpies by 0.05 eV per atom and volumes by 1.5% on average. Its competing phases and elements may have used any of our builds. Put on one zero, their energies agreed within 0.13 meV per atom in nine of ten, but about one magnetic run in fifty ended in another state."}, "notes": ["A learned potential took the relaxation's first steps, and DFT finished it. No distortion of lower symmetry was looked for, except any that an order of spins or orbitals brings, so the crystal may be unstable against one.", "The hull is built from a list of measured and predicted phases of these elements, in the same method. Most of those were relaxed by a learned potential and then loosely by DFT, which in a few left the potential's cell as it was.", "In our tests the cohesive energies of 22 transition metals missed by 0.4 eV per atom on average, and a compound carries its elements' errors in proportion.", "The states at the Fermi level are averaged over about 0.1 eV.", "A label such as Cu1 counts that element's sites, in the structure's order.", "The formation energy is relative to ferromagnetic fcc Ni, fcc Pd (ferromagnetic in r²SCAN, unlike the real metal; the moments lower that metal by about 10 meV per Pd atom) and fcc Cu.", "Our list of phases has no other structure of this formula, so none was compared."], "values": {"formation_energy_eV_per_atom": -0.028, "energy_above_hull_meV_per_atom": 23, "cohesive_energy_eV_per_atom": 4.04, "band_gap_eV": 0.0, "states_at_fermi_level_per_eV_per_atom": 0.43, "unenhanced_sommerfeld_coefficient_mJ_per_K2_per_mol_of_atoms": 1.02, "density_g_per_cm3": 9.64, "volume_Å3_per_atom": 11.76, "magnetic_order": "none", "dimensions_of_bonding": 3, "is_polar": false, "nearest_neighbours_Å": {"Cu–Cu": 2.5, "Ni–Cu": 2.5, "Pd–Cu": 2.56}, "neighbours": {"Ni": "12 Cu (8 at 2.50 and 4 at 2.56 Å) [cuboctahedron]", "Pd": "12 Cu (4 at 2.56 and 8 at 2.61 Å) [cuboctahedron]", "Cu1": "8 Cu at 2.50 Å and 4 Ni at 2.56 Å [cuboctahedron]", "Cu2": "4 Pd at 2.56 Å and 8 Cu at 2.61 Å [cuboctahedron]", "Cu3": "2 Ni at 2.50 Å, 8 Cu (2 at 2.50, 4 at 2.56 and 2 at 2.61 Å) and 2 Pd at 2.61 Å [cuboctahedron]"}, "shortest_distances_of_other_pairs_Å": {"Ni–Pd": 3.6, "Ni–Ni": 3.62, "Pd–Pd": 3.62}, "lowest_mixture_of_other_formulas": [{"formula": "PdCu3", "space_group": "P4/mmm", "share_of_atoms": 0.5, "formation_energy_eV_per_atom": -0.102, "structure_is_from": "the Materials Project"}, {"formula": "Cu", "share_of_atoms": 0.375}, {"formula": "Ni", "share_of_atoms": 0.125}], "energy_above_that_mixture_meV_per_atom": 23}, "structure": {"cell": {"a": 3.616, "c": 7.197}, "sites": [["Ni", "1a", 0, 0, 0], ["Pd", "1b", 0, 0, 0.5], ["Cu", "1c", 0.5, 0.5, 0], ["Cu", "1d", 0.5, 0.5, 0.5], ["Cu", "4i", 0, 0.5, 0.2391]], "relaxed_in": "r²SCAN", "before_relaxation": {"source": "a calculated one from the Alexandria database", "space_group": "P4/mmm", "cell": {"a": 3.662, "c": 7.293}, "sites": [["Ni", "1a", 0, 0, 0], ["Pd", "1b", 0, 0, 0.5], ["Cu", "1c", 0.5, 0.5, 0], ["Cu", "1d", 0.5, 0.5, 0.5], ["Cu", "4i", 0, 0.5, 0.2397]]}}, "notes_on_the_results": {"notes": ["The relaxed crystal is itself among the listed phases, one from Alexandria.", "No lower state came from starting with parallel or opposed spins."]}, "run_times": {"relaxation_and_ground_state": ["The learned potential PET-OMat, first guess at the structure, which DFT may not use (8 atoms): 6 s on 4 vCPUs (AMD EPYC).", "r²SCAN single point, 12 runs: from 6 s (8 atoms, 384 k-points, light settings) to 35 s (16 atoms, 196 k-points, spin-polarised, light settings) on 4 vCPUs (AMD EPYC), summing to 3.7 min.", "r²SCAN single point (16 atoms, 250 k-points, spin-polarised, light settings): 17 s on 16 vCPUs (AMD EPYC).", "r²SCAN relaxation (8 atoms, 384 k-points, 5 steps): 14 s on 4 vCPUs (AMD EPYC).", "r²SCAN relaxation (8 atoms, 968 k-points, 5 steps): 13 s on 16 vCPUs (AMD EPYC).", "r²SCAN single point with band energies (8 atoms, 486 k-points, bands at 234 k-points): 24 s on 4 vCPUs (AMD EPYC).", "Together these used 26 vCPU-minutes."]}}